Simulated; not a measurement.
{"formula": "Sc8P3OS4", "space_group": "R-3m", "property": "optical response and colour of a metal", "method": {"name": "r²SCAN", "program": "dft", "known_error": "In our tests on 21 metals, its reflectance near 633 nm missed the measured one by 4 percentage points in the median, but by 19 to 28 in copper, TiN and AuAl₂, and in an earlier test by 38 in VN."}, "notes": ["The spectrum is that of independent particles, without local fields or spin–orbit coupling. The free electrons' damping isn't calculated, but taken as 0.1 eV. The transitions between bands are smeared by 0.1 eV, and their lifetimes, which would smooth peaks and dips, are left out.", "A reflectance is a flat surface's at normal incidence, and the colour is that of its mirror reflection in daylight. They and ε are means over polarisations. The film is free-standing and has that mean ε, and the sunlight is AM1.5G. The sphere is far smaller than the wavelength, and a value for a range is a mean over photon energy. The dip is the lowest clear local minimum from 390 to 750 nm, and its place is only rough.", "The lowest plasmon is taken as the first energy at which ε₁ rises through zero with an ε₂ under 2, or under 5 if that zero is sharp. The strongest peak of energy loss can lie far higher."], "values": {"unscreened_plasma_energy_of_free_electrons_eV": 3.79, "least_unscreened_plasma_energy_over_polarisations_eV": 3.31, "polarisation_of_plasmon_and_onset": "across c", "lowest_plasmon_eV": 1.9, "interband_onset_eV": null, "width_of_clear_window_above_plasmon_eV": 0.0, "reflectance_percent": {"450 nm": 25, "550 nm": 19, "633 nm": 18, "650 nm": 23}, "permittivity_at_633_nm": {"ε1": 0.84, "ε2": 2.9}, "dip_in_reflectance": {"wavelength_nm": 610, "reflectance_percent": 17}, "interband_ε2": {"0.5 eV": 33, "0.75 eV": 11, "1 eV": 8.2, "1.25 eV": 6.3, "1.5 eV": 4.2, "2 eV": 2.9, "3 eV": 5.7, "5 eV": 7.3}, "colour_CIELAB": {"L*": 51, "a*": 4, "b*": -10, "C*": 10}, "sunlight_absorbed_by_an_opaque_piece_percent": 50, "daylight_through_a_10_nm_film_percent": 68, "width_of_hyperbolic_range_eV": 0.0, "absorption_of_a_small_sphere_in_water_um2_per_um3": {"400 to 700 nm": 18, "700 to 1350 nm": 20}, "mean_interband_ε2_from_800_to_2500_nm": 10}, "structure": {"cell": {"a": 7.29, "c": 18.073}, "sites": [["Sc", "6c", 0, 0, 0.2469], ["Sc", "18h", 0.16, 0.84, 0.5765], ["P", "9d", 0.5, 0, 0.5], ["O", "3b", 0, 0, 0.5], ["S", "3a", 0, 0, 0], ["S", "9e", 0.5, 0, 0]], "relaxed_in": "r²SCAN", "starting_structure": "a calculated one from the Alexandria database"}, "ground_state": {"method": "r²SCAN", "program": "dft", "energy_above_hull_meV_per_atom": 89, "magnetic_order": "none"}, "notes_on_the_results": {"notes": ["The free electrons' plasma energy is 3.79 eV (4.0 across c and 3.3 along c). The plasmon is given for light polarised across c, where the crystal conducts best. With the transitions between bands, the lowest plasmon lies at 1.90 eV, where that polarisation's ε₁ rises through zero and ε₂, with the free electrons' part, is 2.5. With such a loss a zero counts only if its width is under a fifth of its energy, and this one's width is 0.36 eV. By axis, the lowest plasmons are: 1.90 eV across c and none under 8 eV (a zero at 1.89 eV is too damped) along c.", "Up to 8 eV, the mean ε₂ of the transitions between bands has a local peak of 7.6 at 5.5 eV. For light polarised across c, the ε₂ of the transitions between bands is already over 1 at 0.3 eV, the lowest energy that is looked at, so no onset is given. It is over 1 at the plasmon, so no clear window, in which it would stay under 1, opens there.", "At 633 nm, depending on the polarisation, it reflects 17% across c and 21% along c, a contrast of 4 points.", "Between 0.5 and 5 eV, a small sphere of it in water absorbs with its most prominent peak at 1.68 eV, where its cross-section for each volume is 51 μm² per μm³ and ε is −3.0 + 3.0i for the polarisation that absorbs most. The sphere's plasmon needs ε₁ near −3.5 and a small ε₂.", "From 7.48 eV to 8 eV, the highest that is looked at, ε₁ is negative for one polarisation and positive for another, and that is the widest of several such stretches. But to count as hyperbolic it has to be larger in size than ε₂ in both, and no such range is 0.05 eV wide. Within that stretch it comes nearest at 7.99 eV, where ε is −0.32 + 5.1i across c and 0.49 + 5.8i along c."]}, "run_times": {"this_property": ["r²SCAN single point with independent-particle optics (16 atoms, 6×6×6 k-mesh, 190 bands, k·p interpolation between the k-points): 2.2 min on 4 vCPUs (Intel Xeon)."]}}